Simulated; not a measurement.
{"formula": "TlIn(SeO4)2", "space_group": "C2/m", "property": "Bader charges", "method": {"name": "r²SCAN, with Bader's analysis of the density", "program": "our DFT code", "known_error": "In our tests on over 100 crystals, our DFT code's and VASP's mean charges of an element differed by 0.01 e in the median, and by about 0.3 e at most, in perchlorates, where our DFT code's match a calculation with all the electrons."}, "notes": ["Sites are numbered by element in the order of the structure's list, and are given only where an element's atoms differ by 0.05 e or more.", "A Bader charge is not an oxidation state: in a salt it's usually smaller, and in an alloy it also counts how the atoms share the space.", "Our own script averages the atoms' charges, and gives any maximum of the density on a bond between two like atoms of a non-metal or metalloid to those atoms.", "The values leave out spin–orbit coupling.", "The remaining notes are on the crystal's structure and ground state.", "The gap in r²SCAN is typically 20 to 30% too narrow, by our tests."], "structure": {"cell": {"a": 8.516, "b": 5.597, "c": 8.379, "beta": 95.97}, "sites": [["Tl", "2a", 0, 0, 0], ["In", "2c", 0, 0, 0.5], ["Se", "4i", 0.3798, 0, 0.702], ["O", "4i", 0.2506, 0, 0.541], ["O", "4i", 0.3094, 0, 0.8736], ["O", "8j", 0.0062, 0.2608, 0.3105]], "relaxed_in": "r²SCAN", "starting_structure": "a calculated one, made by putting other elements into a structure from the Materials Project or the Crystallography Open Database and relaxing it with the learned potential PET-OMat"}, "values": {"mean_charges_e": {"Tl": 0.89, "In": 2.12, "Se": 2.99, "O": -1.12}, "charges_of_unlike_sites_e": {"O1": -1.13, "O2": -1.07, "O3": -1.15}, "mean_basin_volumes_Å3": {"Tl": 31.0, "In": 11.4, "Se": 8.5, "O": 16.6}}, "ground_state": {"method": "r²SCAN", "program": "our DFT code", "energy_above_hull_meV_per_atom": 0, "magnetic_order": "none"}, "notes_on_the_results": {"notes": ["The basins leave out 3% of the cell, where the density is under 0.001 electrons per bohr³."]}, "run_times": {"this_property": ["Our DFT code, r²SCAN single point with Bader charges (12 atoms, 243 k-points): 47 s on 4 vCPUs (Intel Xeon)."]}}